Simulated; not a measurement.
{"material": "Ru on AlAs(001)", "family": "semiconductors under one contact", "design": {"semiconductor": "AlAs", "face": "(001)", "contact": "Ru"}, "name": "Ru on AlAs(001)", "semiconductor": "AlAs", "semiconductor_face": "(001)", "contact": "Ru", "contact_structure": "hcp", "contact_space_group": "P6_3/mmc", "spin": "none, so any magnetic order is left out", "terminating_element": null, "segregated_element": null, "method": "Periodic cells of alternating semiconductor and contact, each with two interfaces and its own orientation of the contact, which takes the strain. The learned potential PET-MAD chose each cell's endings and arrangement. Our DFT code then relaxed all but the semiconductor's middle in r²SCAN (PAW, 480 eV). A barrier joins r²SCAN's Fermi level to the bulk's HSE06 band edges through the electrostatic potential in that middle, with spin–orbit coupling in the valence edge. It and the interface energy are means of the cell's two interfaces. The interface energy is against the bulk semiconductor and the strained contact, whose strain energy is the learned potential's, at the chemical potentials given, which are in the middle of any range that is left free, and against the pure element for any added atoms. That with no reservoir has each cell at the potentials that favour it least, of those that the two crystals allow. A relaxation has settled once its forces are under 0.12 eV/Å and the next step promises under 0.03 eV, or once they are under 0.35 eV/Å and two steps have gained under 0.03 eV.", "check_against_measurements": {"summary": "The calculated electron barriers were compared with 84 published values, for cleanly laid metals and a few silicides on 16 semiconductors, and their difference between two semiconductors under one contact was 0.42 eV off (root mean square), or 0.38 eV without two partly finished cases. Diamond, SiC, GaN and ZnO were then set aside, as their barriers had been 0.6 to 1.2 eV off in separate checks of changing the contact, and on the other eleven it was 0.30 eV off, against 0.58 eV for predicting none, with barriers that were 0.16 eV too low on average, and nearly 0.4 eV on ZnS, ZnTe and CdTe. The difference between two contacts on one III–V crystal was worse than predicting none, and so was that between two nitrides or other such compounds on Si or Ge. On Ge, counting a later comparison, six of the seven contacts that were calculated under 0.35 eV measure 0.49 to 0.60. The ordered alloys, InAs, GaSb, AlSb, AlP, BP, BAs, BeTe, CdSe, the polar faces of CdS, compound contacts on any of these but Si and Ge, hole barriers, interface energies and the effect of changing the face are unchecked.", "properties": {"electron barrier": {"bar": "missed, with an error in a change of 0.42 eV, against a bar of 0.40 and 1.50 for predicting no change, once two partly finished cases are counted", "least_change_taken_as_resolved": "0.45 eV"}}, "failed": {"a barrier's change between two contacts on one III–V crystal": "an error in a change of 0.22 eV, against a bar of 0.40 and 0.17 for predicting no change", "a barrier's change between two nitrides or other such compounds on Si or Ge": "an error in a change of 0.36 eV, against a bar of 0.40 and 0.26 for predicting no change"}}, "notes": ["arsenic's chemical potential is against its layers as r²SCAN relaxed them, which lie much further apart than in grey arsenic", "every interface is clean and at 0 K; the search lets the outer 3 to 4 Å of each crystal mix, which for a reactive metal can take up most or all of the contact, as that may be only 11 Å thick", "the search is short and can miss the lowest arrangement, and the barriers have no image lowering or band bending", "the k-mesh is shifted to leave out the zone's centre, so states at a band's very edge aren't sampled; a negative barrier means that the Fermi level lies in the band, and its size is rough", "VASP supplied the band edges' small steps from the k-mesh to the true extrema, and the spin–orbit shift"], "electron_barrier_eV": 0.73, "hole_barrier_eV": 1.26, "hse06_band_gap_eV": 1.99, "interface_energy_J_per_m2": 1.34, "interface_energy_with_no_reservoir_J_per_m2": 1.47, "values_are": "means over the cells", "cells_without_a_result": 0, "barrier_standard_error_eV": 0.17, "barrier_standard_error_is": "from the difference between a cell's two interfaces", "chemical_potentials_against_the_elements_eV": {"Al": -0.63, "As": -0.63, "Ru": 0.0}, "cells": [{"contact_face": "(10-10)", "contact_strains_percent": [5.0, -0.1], "area_angstrom2": 48.3, "formula": "Al24As22Ru42", "electron_barrier_eV": 0.64, "hole_barrier_eV": 1.35, "interface_energy_J_per_m2": 1.2, "rough_electron_barriers_at_the_semiconductors_upper_and_lower_faces_from_the_field_in_its_middle_eV": [0.56, 0.71], "depth_of_the_deepest_atom_whose_bonding_differs_from_the_bulks_angstrom": 4.1, "k_mesh": [6, 4, 1], "largest_force_eV_per_angstrom": 0.109, "relaxation_settled": true, "thickest_mixed_layer_angstrom": 1.0, "contact_atoms": 42, "contact_atoms_over_3.6_angstrom_from_the_semiconductors": 17, "structure_from_the_learned_potential": {"lattice_angstrom": [[4.014, 4.014, 0.0], [-8.028, 4.014, 0.0], [4.472, -0.107, 32.687]], "species": ["Ru", "Ru", "Ru", "Ru", "Ru", "Ru", "Ru", "Ru", "Al", "Ru", "Ru", "Ru", "Al", "Al", "Ru", "Ru", "As", "As", "As", "Al", "Al", "Al", "As", "As", "As", "Al", "Al", "Al", "As", "As", "As", "Al", "Al", "Al", "As", "As", "As", "Al", "Al", "Al", "As", "As", "As", "Al", "Al", "Al", "As", "As", "As", "Al", "Al", "Al", "As", "As", "As", "As", "Ru", "Al", "Al", "Al", "Ru", "Ru", "Ru", "Ru", "Ru", "Ru", "Ru", "Ru", "Ru", "Ru", "Ru", "Ru", "Ru", "Ru", "Ru", "Ru", "Ru", "Ru", "Ru", "Ru", "Ru", "Ru", "Ru", "Ru", "Ru", "Ru", "Ru", "Ru"], "cartesian_positions_angstrom": [[-2.619, 6.638, -13.268], [-4.708, 4.561, -13.246], [-1.587, 1.631, -13.18], [0.318, 3.516, -13.156], [-0.109, 6.06, -12.618], [2.895, 3.108, -12.494], [-2.191, 4.13, -12.467], [0.847, 1.018, -12.409], [-3.687, 5.72, -10.982], [1.411, 4.569, -10.937], [-0.638, 2.542, -10.89], [-5.563, 3.488, -10.905], [-3.122, 2.959, -10.357], [-1.04, 5.078, -10.341], [1.868, 2.036, -10.19], [-0.075, 0.105, -9.965], [1.807, 3.901, -8.661], [-5.902, 4.231, -8.628], [-1.964, 3.924, -8.379], [-0.024, 0.014, -7.293], [-4.007, 4.05, -7.025], [0.003, 3.96, -6.981], [-4.017, 6.105, -5.72], [0.008, 1.913, -5.688], [-4.019, 2.011, -5.666], [-2.007, 2.007, -4.257], [-2.007, 6.021, -4.257], [2.007, 2.007, -4.257], [-2.007, 4.014, -2.838], [-6.021, 4.014, -2.838], [2.007, 4.014, -2.838], [0.0, 0.0, -1.419], [0.0, 4.014, -1.419], [-4.014, 4.014, -1.419], [0.0, 2.007, 0.0], [-4.014, 2.007, 0.0], [-4.014, 6.021, 0.0], [-2.007, 6.021, 1.419], [2.007, 2.007, 1.419], [-2.007, 2.007, 1.419], [-6.021, 4.014, 2.838], [2.007, 4.014, 2.838], [-2.007, 4.014, 2.838], [0.0, 4.014, 4.257], [-4.014, 4.014, 4.257], [0.0, 0.0, 4.257], [-3.929, 1.959, 5.703], [-4.042, 6.064, 5.675], [-0.066, 2.011, 5.712], [-1.976, 6.001, 6.985], [-6.05, 5.808, 7.098], [-2.036, 2.12, 7.338], [-5.25, 3.824, 8.468], [-2.762, 4.303, 8.616], [1.133, 3.273, 8.886], [-0.534, 0.837, 8.95], [-2.176, 2.438, 10.05], [-0.262, 4.597, 10.382], [-5.207, 5.498, 10.529], [-3.158, 7.418, 10.579], [2.364, 3.929, 10.936], [-4.71, 3.025, 10.925], [0.339, 2.0, 10.951], [-2.723, 4.958, 10.972], [0.874, 5.522, 12.507], [-1.219, 3.438, 12.555], [-6.221, 4.51, 12.663], [-4.197, 6.476, 12.709], [-1.636, 5.999, 13.215], [-3.73, 3.948, 13.259], [1.301, 2.999, 13.284], [-0.68, 0.976, 13.293], [-3.159, 7.503, 14.88], [-2.208, 2.467, 14.824], [-5.231, 5.462, 14.893], [-0.184, 4.496, 14.821], [-4.698, 2.968, 15.629], [0.303, 1.98, 15.614], [-2.687, 4.981, 15.578], [2.327, 3.986, 15.587], [-6.209, 4.484, 17.201], [-1.186, 3.487, 17.156], [-4.186, 6.486, 17.149], [0.818, 5.486, 17.16], [-3.693, 3.996, 17.888], [1.354, 3.0, 17.898], [-1.701, 5.99, 17.921], [-0.7, 0.93, 17.901]]}, "structure_relaxed_in_r2scan": {"lattice_angstrom": [[4.014, 4.014, 0.0], [-8.028, 4.014, 0.0], [4.456, -0.109, 32.663]], "species": ["Ru", "Ru", "Ru", "Ru", "Ru", "Ru", "Ru", "Ru", "Al", "Ru", "Ru", "Ru", "Al", "Al", "Ru", "Ru", "As", "As", "As", "Al", "Al", "Al", "As", "As", "As", "Al", "Al", "Al", "As", "As", "As", "Al", "Al", "Al", "As", "As", "As", "Al", "Al", "Al", "As", "As", "As", "Al", "Al", "Al", "As", "As", "As", "Al", "Al", "Al", "As", "As", "As", "As", "Ru", "Al", "Al", "Al", "Ru", "Ru", "Ru", "Ru", "Ru", "Ru", "Ru", "Ru", "Ru", "Ru", "Ru", "Ru", "Ru", "Ru", "Ru", "Ru", "Ru", "Ru", "Ru", "Ru", "Ru", "Ru", "Ru", "Ru", "Ru", "Ru", "Ru", "Ru"], "cartesian_positions_angstrom": [[-2.608, 6.645, -13.245], [-4.7, 4.565, -13.239], [-1.581, 1.622, -13.164], [0.313, 3.52, -13.153], [-0.099, 6.06, -12.6], [2.874, 3.098, -12.478], [-2.165, 4.105, -12.459], [0.879, 1.022, -12.395], [-3.697, 5.729, -10.993], [1.429, 4.553, -10.914], [-0.585, 2.536, -10.906], [-5.574, 3.504, -10.91], [-3.112, 2.96, -10.372], [-1.048, 5.09, -10.352], [1.874, 2.024, -10.152], [-0.063, 0.118, -9.989], [1.813, 3.902, -8.623], [-5.901, 4.188, -8.621], [-1.971, 3.943, -8.37], [-0.03, 0.019, -7.291], [-3.99, 4.056, -7.028], [-0.015, 3.962, -6.978], [-4.025, 6.103, -5.706], [0.012, 1.919, -5.676], [-4.02, 2.014, -5.659], [-2.007, 2.007, -4.257], [-2.007, 6.021, -4.257], [2.007, 2.007, -4.257], [-2.007, 4.014, -2.838], [-6.021, 4.014, -2.838], [2.007, 4.014, -2.838], [0.0, 0.0, -1.419], [0.0, 4.014, -1.419], [-4.014, 4.014, -1.419], [0.0, 2.007, 0.0], [-4.014, 2.007, 0.0], [-4.014, 6.021, 0.0], [-2.007, 6.021, 1.419], [2.007, 2.007, 1.419], [-2.007, 2.007, 1.419], [-6.021, 4.014, 2.838], [2.007, 4.014, 2.838], [-2.007, 4.014, 2.838], [0.0, 4.014, 4.257], [-4.014, 4.014, 4.257], [0.0, 0.0, 4.257], [-3.921, 1.964, 5.691], [-4.044, 6.062, 5.676], [-0.075, 2.004, 5.703], [-1.965, 6.016, 6.981], [-6.062, 5.847, 7.099], [-2.035, 2.065, 7.356], [-5.212, 3.874, 8.435], [-2.743, 4.262, 8.56], [1.091, 3.34, 8.865], [-0.458, 0.796, 8.95], [-2.182, 2.414, 10.042], [-0.288, 4.61, 10.403], [-5.215, 5.49, 10.558], [-3.144, 7.393, 10.619], [2.378, 3.92, 10.906], [-4.709, 3.027, 10.924], [0.337, 2.003, 10.949], [-2.735, 4.942, 10.97], [0.862, 5.49, 12.499], [-1.188, 3.461, 12.543], [-6.228, 4.512, 12.669], [-4.211, 6.483, 12.7], [-1.651, 5.989, 13.205], [-3.718, 3.944, 13.228], [1.301, 2.989, 13.286], [-0.682, 1.002, 13.279], [-3.175, 7.489, 14.869], [-2.214, 2.475, 14.821], [-5.223, 5.472, 14.875], [-0.2, 4.496, 14.83], [-4.701, 2.966, 15.609], [0.297, 1.975, 15.598], [-2.698, 4.966, 15.587], [2.309, 4.0, 15.573], [-6.202, 4.482, 17.19], [-1.185, 3.48, 17.152], [-4.197, 6.489, 17.147], [0.811, 5.495, 17.161], [-3.688, 4.009, 17.882], [1.346, 2.992, 17.886], [-1.712, 5.986, 17.891], [-0.704, 0.945, 17.889]]}}, {"contact_face": "(0001)", "contact_strains_percent": [2.9, -1.0], "area_angstrom2": 96.7, "formula": "Al49As50Ru107", "electron_barrier_eV": 0.83, "hole_barrier_eV": 1.17, "interface_energy_J_per_m2": 1.49, "rough_electron_barriers_at_the_semiconductors_upper_and_lower_faces_from_the_field_in_its_middle_eV": [0.49, 1.16], "k_mesh": [4, 2, 1], "largest_force_eV_per_angstrom": 0.092, "relaxation_settled": true, "thickest_mixed_layer_angstrom": 0.4, "contact_atoms": 107, "contact_atoms_over_3.6_angstrom_from_the_semiconductors": 75, "structure_from_the_learned_potential": {"lattice_angstrom": [[-8.028, 0.0, 0.0], [-4.014, -12.041, 0.0], [-1.031, 0.078, 37.929]], "species": ["Ru", "Ru", "Ru", "Ru", "Ru", "Ru", "Ru", "Ru", "Ru", "Ru", "Ru", "Ru", "Ru", "Ru", "Ru", "Ru", "Ru", "Ru", "Ru", "Ru", "Ru", "Ru", "Ru", "Ru", "Ru", "Ru", "Ru", "Ru", "Ru", "Ru", "As", "As", "As", "Ru", "Al", "Al", "Al", "Al", "Al", "Al", "Ru", "As", "As", "As", "As", "As", "As", "Al", "Al", "Al", "Al", "Al", "Al", "As", "As", "As", "As", "As", "As", "Al", "Al", "Al", "Al", "Al", "Al", "As", "As", "As", "As", "As", "As", "Al", "Al", "Al", "Al", "Al", "Al", "As", "As", "As", "As", "As", "As", "Al", "Al", "Al", "Al", "Al", "Al", "As", "As", "As", "As", "As", "As", "Al", "Al", "Al", "Al", "Al", "Al", "As", "As", "As", "As", "As", "As", "Al", "Al", "Al", "Al", "Al", "Al", "As", "As", "As", "As", "As", "As", "Al", "As", "Al", "Al", "As", "Al", "Al", "As", "Al", "Al", "As", "As", "Ru", "Ru", "Ru", "Ru", "Ru", "Ru", "Ru", "Ru", "Ru", "Ru", "Ru", "Ru", "Ru", "Ru", "Ru", "Ru", "Ru", "Ru", "Ru", "Ru", "Ru", "Ru", "Ru", "Ru", "Ru", "Ru", "Ru", "Ru", "Ru", "Ru", "Ru", "Ru", "Ru", "Ru", "Ru", "Ru", "Ru", "Ru", "Ru", "Ru", "Ru", "Ru", "Ru", "Ru", "Ru", "Ru", "Ru", "Ru", "Ru", "Ru", "Ru", "Ru", "Ru", "Ru", "Ru", "Ru", "Ru", "Ru", "Ru", "Ru", "Ru", "Ru", "Ru", "Ru", "Ru", "Ru", "Ru", "Ru", "Ru", "Ru", "Ru", "Ru", "Ru", "Ru", "Ru"], "cartesian_positions_angstrom": [[-4.016, -9.304, -14.558], [-2.676, -6.848, -14.5], [-5.35, -6.849, -14.501], [-10.704, -11.685, -14.492], [-5.352, -11.683, -14.489], [-4.013, -4.424, -14.464], [-8.026, -2.061, -14.473], [-9.343, -9.278, -14.485], [-9.341, -4.479, -14.469], [-6.711, -9.281, -14.486], [-6.715, -4.476, -14.469], [-8.028, -11.676, -14.448], [-2.674, -2.058, -14.438], [-5.355, -2.059, -14.439], [-8.028, -6.879, -14.441], [-4.01, -7.714, -12.478], [-10.716, -10.085, -12.447], [-5.338, -10.085, -12.444], [-2.69, -5.294, -12.384], [-5.334, -5.294, -12.385], [-6.633, -7.743, -12.393], [-9.417, -7.744, -12.389], [-2.678, -0.463, -12.381], [-5.347, -0.463, -12.381], [-1.358, -2.934, -12.352], [-6.666, -2.934, -12.351], [-4.012, -2.866, -12.312], [-8.024, -0.371, -12.325], [-8.024, -5.352, -12.256], [-8.025, -10.124, -12.201], [-8.027, -2.023, -10.556], [-4.012, -6.284, -10.533], [-4.011, -10.735, -10.506], [-8.024, -7.631, -10.324], [-2.563, -2.182, -10.143], [-5.461, -2.182, -10.145], [-6.509, -9.974, -10.096], [-9.541, -9.967, -10.1], [-9.551, -5.688, -10.096], [-6.498, -5.693, -10.093], [-4.011, -0.06, -10.152], [-9.923, -8.043, -8.551], [-6.132, -8.051, -8.544], [-5.94, -0.056, -8.518], [-2.088, -0.064, -8.514], [-2.034, -3.953, -8.444], [-5.998, -3.952, -8.443], [-4.013, -8.006, -7.257], [0.001, 0.013, -7.19], [-8.03, -3.911, -7.088], [-8.029, -8.024, -7.018], [-8.029, -12.074, -7.014], [-4.016, -4.106, -7.053], [-8.028, -5.963, -5.681], [-8.027, -1.934, -5.671], [-4.013, -6.1, -5.678], [-4.014, -2.068, -5.654], [-8.028, -10.047, -5.637], [-4.012, -10.007, -5.767], [-6.021, -10.034, -4.257], [-6.021, -6.021, -4.257], [-10.034, -10.034, -4.257], [-2.007, -6.021, -4.257], [-2.007, -2.007, -4.257], [-6.021, -2.007, -4.257], [-6.021, -8.028, -2.838], [-6.021, -4.014, -2.838], [-10.034, -8.028, -2.838], [-2.007, -4.014, -2.838], [-2.007, 0.0, -2.838], [-6.021, 0.0, -2.838], [-4.014, -12.041, -1.419], [-4.014, -8.028, -1.419], [-8.028, -12.041, -1.419], [-8.028, -8.028, -1.419], [-8.028, -4.014, -1.419], [-4.014, -4.014, -1.419], [-4.014, -10.034, 0.0], [-4.014, -6.021, 0.0], [-8.028, -10.034, 0.0], [-8.028, -6.021, 0.0], [-8.028, -2.007, 0.0], [-4.014, -2.007, 0.0], [-6.021, -2.007, 1.419], [-10.034, -10.034, 1.419], [-2.007, -2.007, 1.419], [-6.021, -10.034, 1.419], [-6.021, -6.021, 1.419], [-2.007, -6.021, 1.419], [-10.034, -12.041, 2.838], [-10.034, -8.028, 2.838], [-6.021, -12.041, 2.838], [-6.021, -8.028, 2.838], [-6.021, -4.014, 2.838], [-2.007, -4.014, 2.838], [-4.014, -4.014, 4.257], [-8.028, -12.041, 4.257], [-8.028, -4.014, 4.257], [-4.014, -12.041, 4.257], [-4.014, -8.028, 4.257], [-8.028, -8.028, 4.257], [-3.977, -1.956, 5.677], [-8.021, -10.006, 5.738], [-8.038, -2.03, 5.797], [-3.977, -10.072, 5.582], [-4.072, -6.026, 5.584], [-8.054, -6.028, 5.835], [-5.922, -10.054, 7.028], [-10.09, -10.059, 7.089], [-2.178, -5.992, 7.094], [-5.943, -1.939, 7.133], [-5.94, -6.027, 7.166], [-2.06, -1.963, 7.244], [-5.232, -8.114, 8.389], [-10.737, -8.05, 8.386], [-5.407, -3.97, 8.436], [-2.82, -4.035, 8.483], [-5.861, -11.917, 8.557], [-10.058, -11.974, 8.621], [-11.94, -11.719, 10.299], [-7.796, -9.223, 10.738], [-6.269, -3.571, 10.782], [-5.222, -8.824, 10.752], [-8.01, -5.888, 10.799], [-10.338, -8.715, 10.75], [-6.536, -11.62, 10.836], [-8.645, -2.192, 10.864], [-2.363, -4.587, 10.866], [-9.288, -11.557, 10.889], [-3.954, -2.047, 10.913], [-4.662, -6.092, 10.964], [-3.699, -10.07, 12.227], [-6.365, -5.231, 12.593], [-2.339, -2.803, 12.624], [-7.773, -7.572, 12.653], [-0.984, -0.415, 12.663], [-3.778, -0.407, 12.752], [-6.399, -9.998, 12.797], [-9.076, -9.974, 12.823], [-6.437, -0.428, 12.884], [-5.007, -7.583, 12.881], [-5.078, -2.794, 12.924], [-9.055, -5.242, 12.926], [-10.428, -7.569, 12.93], [-7.666, -2.815, 12.968], [-3.697, -5.213, 12.982], [-10.437, -9.219, 14.898], [-6.412, -6.785, 14.896], [-6.374, -11.628, 14.88], [-11.762, -11.556, 14.886], [-9.084, -11.587, 14.906], [-5.03, -9.243, 14.908], [-7.721, -9.176, 14.923], [-1.051, -1.958, 14.937], [-9.029, -6.808, 14.947], [-3.675, -1.987, 14.954], [-5.069, -4.383, 14.98], [-7.705, -4.431, 14.976], [-2.354, -4.31, 14.983], [-6.364, -1.961, 15.009], [-3.721, -6.79, 15.015], [-2.363, -2.77, 17.092], [-5.029, -2.789, 17.087], [-3.704, -5.175, 17.089], [-7.729, -2.796, 17.073], [-6.38, -5.22, 17.082], [-5.069, -7.623, 17.056], [-9.063, -5.203, 17.08], [-7.713, -7.604, 17.064], [-6.386, -10.021, 17.034], [-10.388, -7.627, 17.068], [-9.067, -10.004, 17.044], [-3.713, -0.384, 17.043], [-3.71, -10.024, 17.053], [-6.398, -0.348, 17.061], [-1.025, -0.372, 17.038], [-2.366, -4.376, 19.213], [-5.047, -4.376, 19.208], [-3.707, -6.79, 19.182], [-7.72, -4.382, 19.202], [-6.385, -6.791, 19.201], [-5.048, -9.204, 19.178], [-9.059, -6.795, 19.195], [-7.722, -9.198, 19.179], [-6.385, -11.613, 19.175], [-10.397, -9.199, 19.184], [-9.058, -11.605, 19.181], [-3.704, -1.964, 19.209], [-11.739, -11.609, 19.195], [-6.384, -1.967, 19.194], [-1.027, -1.966, 19.205], [-2.369, -2.787, 21.34], [-5.046, -2.778, 21.329], [-3.707, -5.188, 21.323], [-7.718, -2.79, 21.336], [-6.383, -5.184, 21.327], [-5.043, -7.604, 21.304], [-9.058, -5.217, 21.322], [-7.727, -7.609, 21.322], [-6.396, -10.022, 21.295], [-10.394, -7.606, 21.321], [-9.058, -10.024, 21.303], [-3.713, -0.38, 21.322], [-3.697, -10.017, 21.299], [-6.377, -0.385, 21.321], [-1.034, -0.385, 21.322]]}, "structure_relaxed_in_r2scan": {"lattice_angstrom": [[-8.028, 0.0, 0.0], [-4.014, -12.041, 0.0], [-1.034, 0.087, 37.864]], "species": ["Ru", "Ru", "Ru", "Ru", "Ru", "Ru", "Ru", "Ru", "Ru", "Ru", "Ru", "Ru", "Ru", "Ru", "Ru", "Ru", "Ru", "Ru", "Ru", "Ru", "Ru", "Ru", "Ru", "Ru", "Ru", "Ru", "Ru", "Ru", "Ru", "Ru", "As", "As", "As", "Ru", "Al", "Al", "Al", "Al", "Al", "Al", "Ru", "As", "As", "As", "As", "As", "As", "Al", "Al", "Al", "Al", "Al", "Al", "As", "As", "As", "As", "As", "As", "Al", "Al", "Al", "Al", "Al", "Al", "As", "As", "As", "As", "As", "As", "Al", "Al", "Al", "Al", "Al", "Al", "As", "As", "As", "As", "As", "As", "Al", "Al", "Al", "Al", "Al", "Al", "As", "As", "As", "As", "As", "As", "Al", "Al", "Al", "Al", "Al", "Al", "As", "As", "As", "As", "As", "As", "Al", "Al", "Al", "Al", "Al", "Al", "As", "As", "As", "As", "As", "As", "Al", "As", "Al", "Al", "As", "Al", "Al", "As", "Al", "Al", "As", "As", "Ru", "Ru", "Ru", "Ru", "Ru", "Ru", "Ru", "Ru", "Ru", "Ru", "Ru", "Ru", "Ru", "Ru", "Ru", "Ru", "Ru", "Ru", "Ru", "Ru", "Ru", "Ru", "Ru", "Ru", "Ru", "Ru", "Ru", "Ru", "Ru", "Ru", "Ru", "Ru", "Ru", "Ru", "Ru", "Ru", "Ru", "Ru", "Ru", "Ru", "Ru", "Ru", "Ru", "Ru", "Ru", "Ru", "Ru", "Ru", "Ru", "Ru", "Ru", "Ru", "Ru", "Ru", "Ru", "Ru", "Ru", "Ru", "Ru", "Ru", "Ru", "Ru", "Ru", "Ru", "Ru", "Ru", "Ru", "Ru", "Ru", "Ru", "Ru", "Ru", "Ru", "Ru", "Ru"], "cartesian_positions_angstrom": [[-4.018, -9.284, -14.534], [-2.676, -6.844, -14.499], [-5.355, -6.847, -14.503], [-10.697, -11.673, -14.489], [-5.362, -11.666, -14.482], [-4.012, -4.43, -14.466], [-8.025, -2.041, -14.478], [-9.35, -9.262, -14.474], [-9.347, -4.453, -14.44], [-6.704, -9.266, -14.473], [-6.708, -4.453, -14.437], [-8.03, -11.679, -14.476], [-2.676, -2.025, -14.434], [-5.358, -2.03, -14.443], [-8.032, -6.842, -14.455], [-4.013, -7.686, -12.476], [-10.722, -10.077, -12.447], [-5.332, -10.081, -12.437], [-2.697, -5.305, -12.385], [-5.325, -5.307, -12.396], [-6.683, -7.721, -12.427], [-9.381, -7.723, -12.422], [-2.698, -0.442, -12.398], [-5.327, -0.446, -12.395], [-1.358, -2.874, -12.38], [-6.669, -2.876, -12.369], [-4.008, -2.87, -12.329], [-8.03, -0.367, -12.345], [-8.024, -5.362, -12.271], [-8.029, -10.097, -12.264], [-8.03, -1.993, -10.521], [-4.013, -6.324, -10.502], [-4.008, -10.755, -10.498], [-8.005, -7.702, -10.289], [-2.57, -2.214, -10.149], [-5.459, -2.212, -10.151], [-6.526, -9.962, -10.116], [-9.523, -9.944, -10.122], [-9.559, -5.769, -10.081], [-6.487, -5.748, -10.086], [-4.02, -0.069, -10.143], [-9.937, -8.061, -8.523], [-6.113, -8.077, -8.518], [-5.951, -0.02, -8.528], [-2.08, -0.03, -8.527], [-2.02, -3.98, -8.454], [-6.0, -3.972, -8.451], [-4.011, -8.022, -7.223], [-0.002, 0.001, -7.172], [-8.025, -3.909, -7.088], [-8.026, -8.012, -7.013], [-8.029, -12.066, -7.032], [-4.009, -4.114, -7.063], [-8.027, -5.957, -5.67], [-8.027, -1.938, -5.662], [-4.014, -6.102, -5.667], [-4.014, -2.065, -5.664], [-8.028, -10.046, -5.635], [-4.013, -10.02, -5.748], [-6.021, -10.034, -4.257], [-6.021, -6.021, -4.257], [-10.034, -10.034, -4.257], [-2.007, -6.021, -4.257], [-2.007, -2.007, -4.257], [-6.021, -2.007, -4.257], [-6.021, -8.028, -2.838], [-6.021, -4.014, -2.838], [-10.034, -8.028, -2.838], [-2.007, -4.014, -2.838], [-2.007, 0.0, -2.838], [-6.021, 0.0, -2.838], [-4.014, -12.041, -1.419], [-4.014, -8.028, -1.419], [-8.028, -12.041, -1.419], [-8.028, -8.028, -1.419], [-8.028, -4.014, -1.419], [-4.014, -4.014, -1.419], [-4.014, -10.034, 0.0], [-4.014, -6.021, 0.0], [-8.028, -10.034, 0.0], [-8.028, -6.021, 0.0], [-8.028, -2.007, 0.0], [-4.014, -2.007, 0.0], [-6.021, -2.007, 1.419], [-10.034, -10.034, 1.419], [-2.007, -2.007, 1.419], [-6.021, -10.034, 1.419], [-6.021, -6.021, 1.419], [-2.007, -6.021, 1.419], [-10.034, -12.041, 2.838], [-10.034, -8.028, 2.838], [-6.021, -12.041, 2.838], [-6.021, -8.028, 2.838], [-6.021, -4.014, 2.838], [-2.007, -4.014, 2.838], [-4.014, -4.014, 4.257], [-8.028, -12.041, 4.257], [-8.028, -4.014, 4.257], [-4.014, -12.041, 4.257], [-4.014, -8.028, 4.257], [-8.028, -8.028, 4.257], [-3.982, -1.961, 5.677], [-8.029, -10.006, 5.724], [-8.044, -2.033, 5.784], [-3.993, -10.068, 5.58], [-4.078, -6.029, 5.59], [-8.058, -6.03, 5.824], [-5.939, -10.072, 7.04], [-10.098, -10.063, 7.081], [-2.183, -6.006, 7.105], [-5.955, -1.935, 7.138], [-5.946, -6.029, 7.175], [-2.062, -1.957, 7.247], [-5.248, -8.13, 8.402], [-10.759, -8.071, 8.401], [-5.424, -3.968, 8.459], [-2.83, -4.039, 8.481], [-5.807, -11.935, 8.557], [-10.063, -11.967, 8.601], [-11.84, -11.732, 10.429], [-7.802, -9.212, 10.714], [-6.293, -3.562, 10.802], [-5.205, -8.843, 10.788], [-7.969, -5.888, 10.817], [-10.374, -8.743, 10.776], [-6.478, -11.611, 10.824], [-8.661, -2.191, 10.823], [-2.343, -4.584, 10.859], [-9.187, -11.625, 10.836], [-3.927, -2.039, 10.889], [-4.694, -6.087, 10.944], [-3.712, -10.031, 12.402], [-6.359, -5.226, 12.66], [-2.327, -2.79, 12.622], [-7.764, -7.562, 12.648], [-0.989, -0.419, 12.702], [-3.738, -0.404, 12.776], [-6.405, -10.0, 12.774], [-9.069, -9.996, 12.8], [-6.406, -0.405, 12.825], [-5.005, -7.551, 12.877], [-5.056, -2.793, 12.886], [-9.04, -5.226, 12.918], [-10.405, -7.562, 12.888], [-7.662, -2.811, 12.924], [-3.69, -5.203, 12.94], [-10.421, -9.187, 14.866], [-6.404, -6.77, 14.882], [-6.365, -11.605, 14.856], [-11.744, -11.57, 14.864], [-9.084, -11.586, 14.887], [-5.033, -9.224, 14.873], [-7.718, -9.182, 14.887], [-1.034, -1.956, 14.908], [-9.046, -6.793, 14.934], [-3.681, -1.964, 14.931], [-5.049, -4.363, 14.948], [-7.706, -4.393, 14.954], [-2.357, -4.311, 14.96], [-6.363, -1.95, 14.957], [-3.697, -6.778, 14.982], [-2.354, -2.755, 17.02], [-5.028, -2.769, 17.032], [-3.702, -5.168, 17.039], [-7.718, -2.772, 17.025], [-6.375, -5.195, 17.015], [-5.05, -7.607, 17.019], [-9.056, -5.187, 17.037], [-7.713, -7.605, 17.004], [-6.377, -10.009, 16.978], [-10.388, -7.608, 17.028], [-9.058, -10.0, 16.996], [-3.703, -0.359, 17.002], [-3.706, -10.009, 16.972], [-6.383, -0.351, 17.018], [-1.024, -0.356, 17.006], [-2.365, -4.34, 19.161], [-5.041, -4.34, 19.15], [-3.704, -6.753, 19.14], [-7.715, -4.342, 19.155], [-6.382, -6.756, 19.154], [-5.04, -9.168, 19.12], [-9.054, -6.755, 19.142], [-7.714, -9.166, 19.142], [-6.379, -11.573, 19.125], [-10.391, -9.172, 19.133], [-9.057, -11.569, 19.121], [-3.704, -1.937, 19.166], [-11.734, -11.575, 19.147], [-6.376, -1.936, 19.143], [-1.022, -1.93, 19.148], [-2.371, -2.773, 21.292], [-5.044, -2.762, 21.31], [-3.702, -5.169, 21.298], [-7.717, -2.777, 21.306], [-6.387, -5.167, 21.292], [-5.046, -7.595, 21.282], [-9.056, -5.176, 21.296], [-7.729, -7.598, 21.28], [-6.389, -10.006, 21.265], [-10.394, -7.591, 21.288], [-9.058, -10.001, 21.278], [-3.708, -0.362, 21.272], [-3.7, -9.995, 21.256], [-6.374, -0.365, 21.276], [-1.036, -0.362, 21.291]]}}], "notes_on_the_results": {"notes": ["the search could add or remove atoms at the chemical potentials given, as if from a reservoir, and the interface energy includes what that gained; had the two crystals been their only source, with pure elements left over, the same cells would give 1.47 J/m², or less if those elements reacted in turn"]}, "run_times": ["structure search with the learned potential PET-MAD, 5 runs (88 to 210 atoms): 398 to 1,239 s each on 16 vCPUs (AMD EPYC).", "r²SCAN relaxation in our DFT code, 2 runs (88 to 206 atoms): 137 to 1,009 s each on 16 vCPUs (Intel Xeon).", "r²SCAN single point in our DFT code (88 atoms): 191 s on 16 vCPUs (AMD EPYC).", "r²SCAN single point in our DFT code (206 atoms): 185 s on 60 vCPUs (AMD EPYC)."]}